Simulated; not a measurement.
{"formula": "SrLu2O4", "space_group": "Fd-3m", "property": "refractive index and optical absorption", "method": {"name": "r²SCAN by independent particles, moved to HSE06's gap, without excitons, local fields, phonons or spin–orbit coupling", "program": "dft", "known_error": "In our tests on 54 crystals with direct gaps over 1.2 eV, it missed the refractive index measured below the gap by 3% on average, while Abbe numbers were about a quarter too high, and absorption near the edge was often only half the measured."}, "notes": ["r²SCAN puts lutetium's filled 4f level too high, so it may form the valence top here or mix into it, where a real crystal's doesn't.", "The remaining notes are on the crystal's structure and ground state.", "The gap in r²SCAN is typically 20 to 30% too narrow, by our tests."], "caution": "The crystal's structure or ground state is in some doubt; see the notes after the results.", "values": {"refractive_index_at_long_wavelengths": 1.86, "electronic_permittivity": 3.46, "refractive_index_at_589_nm": 1.89, "abbe_number": 43, "onset_of_direct_absorption_at_1_per_μm_eV": 5.19, "onset_above_band_gap_eV": 0.28, "onset_of_direct_absorption_at_10_per_μm_eV": 5.96, "direct_absorption_at_589_nm_per_μm": 0, "efficiency_of_an_ideal_solar_cell_0.5_μm_thick_by_direct_absorption_percent": 0.0}, "structure": {"origin_choice": 2, "cell": {"a": 9.608}, "sites": [["Sr", "8a", 0.125, 0.125, 0.125], ["Lu", "16d", 0.5, 0.5, 0.5], ["O", "32e", 0.2677, 0.2677, 0.2677]], "relaxed_in": "r²SCAN", "starting_structure": "a calculated one from the Alexandria database"}, "ground_state": {"method": "r²SCAN", "program": "dft", "energy_above_hull_meV_per_atom": 39, "magnetic_order": "none"}, "notes_on_the_results": {"notes": ["Every transition is moved up by 1.27 eV, which makes the least direct gap 5.18 eV, as in HSE06. The band gap in HSE06 is 4.91 eV, and without phonons nothing is absorbed between the two.", "The transition across r²SCAN's least direct gap, at Γ, is allowed: its Kane energy 2|p|²/m is 4.78 eV, as a mean over polarisations. That is summed over the 3 transitions within about 0.03 eV of the lowest.", "Up to 12 eV, the mean ε₂, smoothed, has peaks of 4.4 at 9.5 eV and 3.8 at 11.4 eV.", "The onsets share the error of HSE06's gap. In our tests on crystals other than halides to which it gave 4 to 6 eV, HSE06 missed 14 measured band gaps by 0.4 eV on average, nearly always too narrow, and 28 edges of absorption by as much, either way.", "The remaining notes are on the crystal's structure and ground state.", "The crystal lies 39 meV per atom above another structure of this formula, one from the Materials Project in space group Pnma."]}, "run_times": {"this_property": ["HSE06 single point with band energies (14 atoms, 3×3×3 k-mesh, bands at 3 k-points): 18 s on 16 vCPUs (AMD EPYC).", "r²SCAN single point with independent-particle optics, 2 runs (14 atoms, 4×4×4 k-mesh): 12 s (1 k-point for the optics, 56 empty bands) and 99 s (76 empty bands) on 4 vCPUs (AMD EPYC).", "Together these used 12 vCPU-minutes."]}}